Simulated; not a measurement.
{"formula": "C20H16N4O16Yb2", "space_group": "P-1", "property": "band gap and magnetic moments under pressure", "method": {"name": "r²SCAN+rVV10, from cells of slightly less and more volume with the shape and atoms relaxed, at 0 K", "program": "dft", "known_error": "In our tests of r²SCAN on nine mostly stiff crystals without moments, the gap's dE/d ln V was on average 1.0 eV from the measured one and its dE/dP 7 meV per GPa, though a soft crystal's error per GPa can be many times that, and those tests say nothing of a magnet's slopes."}, "notes": ["Its molecules, chains or layers are only weakly bound to one another, so the modulus, and any slope per GPa, is rough.", "The slopes leave out spin–orbit coupling, which can change them.", "The remaining notes are on the crystal's structure and ground state.", "r²SCAN binds trivalent Yb too weakly, by about 0.6 eV for each Yb atom beyond its usual error, and divalent YbCl₂ by 0.4, in our tests against measurement. It also puts Yb's filled 4f levels too high, which narrows the gap of a compound of divalent Yb or closes it.", "Beside the open 4f shell of trivalent Ce, Eu or Yb, the gap in r²SCAN+rVV10 usually opens at the 4f levels, and was 4 to 8 times too narrow in our tests on five oxides.", "r²SCAN+rVV10 can choose the wrong magnetic order, or give one to a crystal that really has none."], "caution": "Some of these results are doubtful; see the notes after them.", "values": {"gap_slope_with_pressure_meV_per_GPa": -2.9, "gap_slope_with_log_volume_eV": 0.09, "least_direct_gap_slope_with_log_volume_eV": 0.09, "log_moment_slope_with_log_volume": null, "hydrostatic_bulk_modulus_GPa": 29.9}, "structure": {"cell": {"a": 6.658, "b": 7.334, "c": 11.896, "alpha": 86.88, "beta": 77.1, "gamma": 81.13}, "sites": [["N", "2i", 0.0932, 0.2856, 0.11], ["N", "2i", 0.2478, 0.6349, 0.8765], ["H", "2i", 0.1059, 0.6008, 0.7368], ["H", "2i", 0.2272, 0.2703, 0.1391], ["H", "2i", 0.2651, 0.8063, 0.533], ["H", "2i", 0.3508, 0.1209, 0.8967], ["H", "2i", 0.3487, 0.4977, 0.2764], ["H", "2i", 0.4167, 0.6854, 0.0693], ["H", "2i", 0.4094, 0.7787, 0.4105], ["H", "2i", 0.4849, 0.649, 0.7923], ["Yb", "2i", 0.3231, 0.1663, 0.4222], ["C", "2i", 0.0572, 0.2403, 0.0062], ["C", "2i", 0.0862, 0.5468, 0.515], ["C", "2i", 0.0908, 0.1377, 0.8161], ["C", "2i", 0.0922, 0.6427, 0.824], ["C", "2i", 0.1257, 0.8084, 0.1745], ["C", "2i", 0.1592, 0.7064, 0.9837], ["C", "2i", 0.1843, 0.1608, 0.9068], ["C", "2i", 0.2302, 0.8483, 0.2673], ["C", "2i", 0.2271, 0.0739, 0.7034], ["C", "2i", 0.2514, 0.7289, 0.0751], ["O", "2i", 0.0286, 0.703, 0.5613], ["O", "2i", 0.1767, 0.1463, 0.6131], ["O", "2i", 0.1882, 0.0088, 0.3073], ["O", "2i", 0.2676, 0.4639, 0.4925], ["O", "2i", 0.3615, 0.7214, 0.2964], ["O", "2i", 0.3736, 0.3636, 0.2613], ["O", "2i", 0.387, 0.9577, 0.7052], ["O", "2i", 0.3943, 0.8445, 0.4859]], "relaxed_in": "r²SCAN+rVV10", "starting_structure": "a measured one from the Crystallography Open Database"}, "ground_state": {"method": "r²SCAN+rVV10", "program": "dft", "energy_above_hull_meV_per_atom": 127, "band_gap_eV": 0.4, "band_gap_with_spin_orbit_eV": 0.46, "magnetic_order": "antiferromagnetic", "kind_of_order_is_decided_in_this_method": false}, "notes_on_the_results": {"notes": ["With 1% less and more volume (steps of 0.01 in ln V), and the shape and atoms relaxed, in the same magnetic order, the pressure changes by +0.31 and −0.29 GPa, which is a bulk modulus of 29.9 GPa. Each 1% of volume changes a by 0.37%, b by 0.31% and c by 0.31%, and the angles too.", "The r²SCAN+rVV10 gap changes by 0 meV when squeezed and by +1 meV when stretched, so dE/d ln V is 0.09 eV and dE/dP is −2.9 meV per GPa.", "The gap stays direct, so the least direct gap has nearly the same slope.", "The moments are too weak for a slope, at 0.035 μB per atom. From the squeezed cell to the stretched one, the integral of the spin density's size is 0.035, 0.035 and 0.035 μB per atom.", "A slope of under 1 eV in the volume is within the method's error, so even its sign is unsure.", "The remaining notes are on the crystal's structure and ground state.", "The magnetic order is undecided, since the lowest states are too close to rank with confidence.", "The gap depends on the order: in r²SCAN+rVV10 and on the same k-points, another state, with a net moment of 1.0 μB per formula unit, has a gap that is 0.06 eV narrower."]}, "run_times": {"this_property": ["r²SCAN+rVV10 relaxation in a fixed cell, 11 runs (58 atoms, 80 k-points, spin-polarised): from 17 min (2 steps) to 72 min (10 steps) on 16 vCPUs, summing to 7.1 h.", "r²SCAN+rVV10 single point with band energies, 3 runs (58 atoms, 80 k-points, bands at 21 k-points, spin-polarised): 1.9 to 5.5 min each on 16 vCPUs, summing to 12 min.", "Together these used 116 vCPU-hours."]}}